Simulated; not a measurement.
{"material": "amorphous Hf₀.₉Mg₀.₁O₁.₆₃N₀.₁₈ on 4H-SiC", "family": "amorphous insulators on GaN and silicon carbide", "design": {"channel": "4H-SiC", "host": "Hf", "guest": "Mg", "share": 0.1, "nitrogen": 0.1}, "what": "one cell of amorphous Hf₀.₉Mg₀.₁O₁.₆₃N₀.₁₈", "formula": "Hf33Mg4N6O61", "method": "Quenched from the melt with the learned potential PET-MAD, which also gave the vibrations, and relaxed with its cell in r²SCAN (our DFT code). The gap with vibrations is from one snapshot, so its difference from the gap at rest is noisy. A gap is at Γ. It passes over one filled level for every 20 anions, and up to as many empty ones that are spread over fewer than ten atoms. The optical permittivity is from r²SCAN in VASP.", "check_against_measurements": {"summary": "Barriers for holes were compared with 18 photoemission values from three groups, mostly of simple oxides on GaN. A change of insulator within one group's values was 0.63 eV off, against 1.03 eV for predicting no change, but among the metal oxides alone it was hardly better than predicting no change. Barriers for electrons failed the same check (1.6 eV off, no better than no change), and oxynitrides, the interface's own dipole and the other properties are unchecked.", "properties": {"barrier for holes": {"bar": "missed, with an error in a change of 0.63 eV, where 0.5 was allowed and predicting no change gives 1.03", "least_change_taken_as_resolved": "0.65 eV"}}, "failed": {"barrier for electrons": "an error in a change of 1.63 eV, against a bar of 0.50 and 1.60 for predicting no change"}}, "known_limit": "Against 12 measured cases on GaN and SiC, ten of this method's conduction edges were within about 0.8 eV, as often high as low. MgO's was about 3 eV too low, and that of an oxide of Al and Ti 1.5 eV too high. So a change in the barrier for electrons between insulators was no better than predicting none.", "caveats": ["By our own rule, a cell is partly crystallised if its cations' strongest Bragg peak is over half a perfect crystal's. Glassy ones have 0.15 to 0.4 of it, and some lie between.", "The hybrid's gaps of these glasses can miss those of real films by about 2 eV either way. Silica's is 9.9 eV against a measured 8.9 (Afanas'ev and Stesmans, 2000), and MgO's barriers on GaN are 2.3 eV for holes and 0.1 for electrons, against a measured 1.2 and 2.8 (Supardan and colleagues, 2019)."], "quench_ps": 13.8, "partly_crystallised": false, "density_g_cm3": 8.857, "optical_permittivity_zz": 4.325, "gap_ev": {"r2scan": 4.158, "hse06": 5.136, "dielectric_dependent_pbe0": 5.727, "dielectric_dependent_pbe0_with_vibrations": 5.495}, "cations": {"Hf": {"anions_around": 6.212, "median_bond_angstrom": 2.106}, "Mg": {"anions_around": 4.75, "median_bond_angstrom": 2.045}}, "largest_force_left_ev_angstrom": 0.166, "structure_from_learned_potential": {"lattice_angstrom": [[10.967, 0.0, 0.0], [0.0, 10.967, 0.0], [0.0, 0.0, 10.967]], "sites_fractional": [["O", 0.6264, 0.3623, 0.9613], ["O", 0.6337, 0.9955, 0.8742], ["O", 0.9894, 0.6405, 0.1955], ["O", 0.4106, 0.5741, 0.6761], ["O", 0.692, 0.1699, 0.1182], ["O", 0.1241, 0.0961, 0.2011], ["Mg", 0.8655, 0.2654, 0.3982], ["Mg", 0.115, 0.6302, 0.6359], ["Hf", 0.6285, 0.5682, 0.3143], ["O", 0.3605, 0.4216, 0.8488], ["Hf", 0.3059, 0.8931, 0.9297], ["O", 0.722, 0.5183, 0.4819], ["N", 0.9777, 0.0563, 0.8039], ["Hf", 0.2844, 0.8213, 0.3677], ["Hf", 0.9052, 0.4794, 0.1307], ["O", 0.8497, 0.0872, 0.6108], ["Hf", 0.391, 0.0635, 0.6664], ["O", 0.2518, 0.7004, 0.5229], ["O", 0.2058, 0.4694, 0.6082], ["O", 0.7895, 0.6826, 0.3081], ["Hf", 0.0666, 0.9373, 0.1001], ["Hf", 0.6122, 0.8196, 0.8215], ["Hf", 0.2985, 0.5328, 0.4358], ["O", 0.4156, 0.9864, 0.0541], ["O", 0.16, 0.4622, 0.3486], ["O", 0.1784, 0.2856, 0.9382], ["Hf", 0.3838, 0.7651, 0.6474], ["O", 0.6966, 0.2079, 0.4363], ["O", 0.9106, 0.8765, 0.2187], ["N", 0.2022, 0.8079, 0.0681], ["Hf", 0.8761, 0.224, 0.7252], ["O", 0.9811, 0.6218, 0.5035], ["O", 0.084, 0.6112, 0.9433], ["O", 0.2719, 0.6555, 0.2846], ["Mg", 0.1155, 0.3122, 0.5747], ["O", 0.1851, 0.0347, 0.9858], ["Hf", 0.9414, 0.7012, 0.8562], ["N", 0.448, 0.8525, 0.2889], ["O", 0.2936, 0.7315, 0.8081], ["Hf", 0.4859, 0.0027, 0.3955], ["O", 0.4508, 0.9065, 0.7656], ["O", 0.3596, 0.3687, 0.4788], ["O", 0.28, 0.2854, 0.1777], ["Hf", 0.732, 0.4878, 0.8787], ["Hf", 0.3664, 0.3719, 0.6726], ["Hf", 0.527, 0.2908, 0.4377], ["Hf", 0.5936, 0.5674, 0.6143], ["O", 0.9276, 0.3332, 0.5525], ["O", 0.4748, 0.775, 0.9613], ["O", 0.5685, 0.7511, 0.6541], ["Hf", 0.0643, 0.4262, 0.8982], ["O", 0.7676, 0.1732, 0.8644], ["Hf", 0.4005, 0.5971, 0.8849], ["Hf", 0.8712, 0.5029, 0.5999], ["O", 0.7813, 0.3821, 0.7332], ["N", 0.5296, 0.4098, 0.2951], ["O", 0.0405, 0.779, 0.7155], ["O", 0.0925, 0.441, 0.0987], ["O", 0.9923, 0.5379, 0.7479], ["O", 0.4803, 0.1876, 0.769], ["O", 0.2853, 0.0187, 0.336], ["O", 0.0428, 0.2932, 0.7559], ["Hf", 0.5958, 0.3185, 0.1474], ["Hf", 0.8025, 0.7459, 0.1255], ["O", 0.4286, 0.1483, 0.5104], ["O", 0.8984, 0.3951, 0.9613], ["O", 0.1014, 0.0052, 0.5571], ["Mg", 0.3226, 0.358, 0.0174], ["O", 0.5941, 0.9869, 0.5505], ["Hf", 0.1194, 0.3204, 0.2541], ["Hf", 0.1754, 0.6311, 0.1206], ["O", 0.4572, 0.231, 0.0423], ["O", 0.7608, 0.6056, 0.7117], ["O", 0.3641, 0.9083, 0.53], ["O", 0.8983, 0.0889, 0.347], ["O", 0.9335, 0.3455, 0.2542], ["O", 0.1026, 0.8572, 0.3368], ["Hf", 0.0888, 0.0503, 0.3815], ["O", 0.8024, 0.8447, 0.7947], ["N", 0.7104, 0.8998, 0.0738], ["Hf", 0.9463, 0.7474, 0.3727], ["O", 0.9507, 0.8397, 0.9821], ["Hf", 0.7917, 0.0344, 0.1912], ["O", 0.7286, 0.4545, 0.1808], ["O", 0.5804, 0.5962, 0.8483], ["O", 0.2506, 0.9964, 0.7728], ["O", 0.1094, 0.2265, 0.4163], ["O", 0.9197, 0.0611, 0.0599], ["Hf", 0.1455, 0.14, 0.8303], ["Hf", 0.534, 0.8463, 0.1275], ["Hf", 0.7498, 0.023, 0.4753], ["Hf", 0.3311, 0.1127, 0.1721], ["O", 0.3244, 0.5469, 0.0439], ["Hf", 0.5858, 0.1732, 0.9122], ["O", 0.663, 0.978, 0.316], ["O", 0.4808, 0.1555, 0.2792], ["O", 0.498, 0.6102, 0.4506], ["O", 0.6152, 0.6839, 0.1643], ["O", 0.876, 0.8736, 0.4946], ["Hf", 0.8286, 0.995, 0.9126], ["O", 0.2567, 0.2152, 0.6808], ["Hf", 0.9727, 0.9364, 0.655], ["N", 0.8184, 0.6198, 0.9849], ["O", 0.545, 0.384, 0.6112]]}, "structure_after_r2scan": {"lattice_angstrom": [[11.242, 0.202, 0.208], [0.202, 10.695, 0.145], [0.208, 0.145, 10.999]], "sites_fractional": [["O", 0.6013, 0.4614, 0.9732], ["O", 0.6326, 0.9428, 0.8766], ["O", 0.9834, 0.6252, 0.17], ["O", 0.4216, 0.569, 0.6876], ["O", 0.7086, 0.2043, 0.1794], ["O", 0.0721, 0.1028, 0.2025], ["Mg", 0.8476, 0.3018, 0.3858], ["Mg", 0.1144, 0.6297, 0.6198], ["Hf", 0.6555, 0.5672, 0.3057], ["O", 0.3989, 0.4073, 0.8523], ["Hf", 0.2994, 0.8703, 0.9421], ["O", 0.7265, 0.4971, 0.4668], ["N", 0.9746, 0.0511, 0.8383], ["Hf", 0.2813, 0.8244, 0.3753], ["Hf", 0.9134, 0.4647, 0.0993], ["O", 0.8298, 0.1111, 0.664], ["Hf", 0.3765, 0.0502, 0.6678], ["O", 0.2583, 0.6987, 0.5263], ["O", 0.1886, 0.4706, 0.7009], ["O", 0.7946, 0.694, 0.3195], ["Hf", 0.0551, 0.9625, 0.0804], ["Hf", 0.6371, 0.8271, 0.7299], ["Hf", 0.3568, 0.5093, 0.3382], ["O", 0.4331, 0.9938, 0.0313], ["O", 0.2011, 0.463, 0.268], ["O", 0.1982, 0.2851, 0.9013], ["Hf", 0.3672, 0.7535, 0.6572], ["O", 0.69, 0.2285, 0.4517], ["O", 0.9267, 0.8815, 0.2313], ["N", 0.1774, 0.8062, 0.0668], ["Hf", 0.8583, 0.2374, 0.7975], ["O", 0.9777, 0.6265, 0.5049], ["O", 0.0954, 0.6051, 0.9308], ["O", 0.2847, 0.6774, 0.2681], ["Mg", 0.0911, 0.2592, 0.5711], ["O", 0.1917, 0.0398, 0.9834], ["Hf", 0.9643, 0.7062, 0.8607], ["N", 0.4501, 0.8879, 0.2748], ["O", 0.3047, 0.714, 0.831], ["Hf", 0.5187, 0.9802, 0.4168], ["O", 0.4513, 0.893, 0.7583], ["O", 0.3477, 0.3924, 0.4789], ["O", 0.2764, 0.2352, 0.1519], ["Hf", 0.7236, 0.5366, 0.8619], ["Hf", 0.3506, 0.3775, 0.6854], ["Hf", 0.5185, 0.2861, 0.4386], ["Hf", 0.5808, 0.5593, 0.584], ["O", 0.9347, 0.3487, 0.5288], ["O", 0.4323, 0.7502, 0.0136], ["O", 0.54, 0.7456, 0.5973], ["Hf", 0.082, 0.4253, 0.8603], ["O", 0.7229, 0.1592, 0.9031], ["Hf", 0.4294, 0.5867, 0.9034], ["Hf", 0.8662, 0.5029, 0.5943], ["O", 0.7696, 0.3935, 0.736], ["N", 0.514, 0.4132, 0.2751], ["O", 0.0566, 0.7856, 0.7132], ["O", 0.0925, 0.4207, 0.0673], ["O", 0.9581, 0.5511, 0.7484], ["O", 0.4585, 0.1602, 0.7806], ["O", 0.253, 0.0119, 0.3196], ["O", 0.0295, 0.2794, 0.747], ["Hf", 0.606, 0.3437, 0.1262], ["Hf", 0.8213, 0.7484, 0.1328], ["O", 0.4548, 0.1334, 0.5217], ["O", 0.9051, 0.37, 0.9361], ["O", 0.07, 0.0623, 0.5722], ["Mg", 0.3284, 0.3348, 0.0066], ["O", 0.6274, 0.9647, 0.59], ["Hf", 0.1211, 0.3017, 0.2273], ["Hf", 0.1705, 0.6111, 0.118], ["O", 0.4885, 0.232, 0.0459], ["O", 0.7284, 0.6255, 0.6737], ["O", 0.3693, 0.9093, 0.5261], ["O", 0.8907, 0.1087, 0.3715], ["O", 0.9446, 0.3483, 0.243], ["O", 0.0993, 0.8541, 0.3927], ["Hf", 0.0763, 0.0543, 0.3826], ["O", 0.8247, 0.8489, 0.7783], ["N", 0.7145, 0.9158, 0.0987], ["Hf", 0.9351, 0.7736, 0.3967], ["O", 0.9355, 0.8374, 0.9952], ["Hf", 0.7963, 0.0473, 0.2137], ["O", 0.7441, 0.4557, 0.1857], ["O", 0.5879, 0.67, 0.8434], ["O", 0.2381, 0.9707, 0.7675], ["O", 0.1283, 0.231, 0.3981], ["O", 0.896, 0.069, 0.0616], ["Hf", 0.1437, 0.1288, 0.8236], ["Hf", 0.5411, 0.839, 0.1178], ["Hf", 0.7629, 0.0613, 0.5102], ["Hf", 0.3695, 0.0826, 0.1922], ["O", 0.3231, 0.5241, 0.047], ["Hf", 0.5482, 0.1095, 0.9183], ["O", 0.688, 0.9772, 0.358], ["O", 0.4867, 0.1406, 0.3039], ["O", 0.5074, 0.6033, 0.4178], ["O", 0.6365, 0.6859, 0.162], ["O", 0.8783, 0.8961, 0.5201], ["Hf", 0.8078, 0.9757, 0.9308], ["O", 0.2539, 0.206, 0.6681], ["Hf", 0.97, 0.9497, 0.6792], ["N", 0.8279, 0.6213, 0.9793], ["O", 0.5293, 0.3758, 0.6016]]}, "run_times": ["r²SCAN and HSE06 on the channel's crystal in our DFT code (8 atoms): 8 s on 16 vCPUs (Intel Xeon).", "melt, quench and vibrations of the glass with PET-MAD, 6 runs (104 atoms): 2,683 to 4,597 s each on 4 vCPUs (AMD EPYC).", "r²SCAN relaxation of the glass in our DFT code, 6 runs (104 atoms): 285 to 1,896 s each on 16 vCPUs (Intel Xeon).", "levels of the glass in our DFT code, once with HSE06 and twice with dielectric-dependent PBE0, 6 runs (104 atoms): 720 to 945 s each on 16 vCPUs (Intel Xeon).", "melt and quench of the insulator on the channel with PET-MAD, 10 runs (275 atoms): 876 to 2,430 s each on 16 vCPUs (AMD EPYC, Intel Xeon).", "r²SCAN relaxation of the stack in our DFT code, 10 runs (371 atoms): 260 to 556 s each on 16 vCPUs (Intel Xeon)."]}